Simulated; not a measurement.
{"formula": "RbNb3VCl11", "space_group": "Pnma", "property": "magnetic ground state among collinear orders", "method": {"name": "r²SCAN+U (U = 1 eV on V)", "program": "dft", "known_error": "On oxides and halides with a U in our tests, it told rightly whether a magnet has a net moment or is an antiferromagnet in 158 of 184, missed measured ordered moments by 0.3 μB on average, and gave an order to 10 of 11 that really have none. Its competing phases and elements may have used any of our builds. Put on one zero, their energies agreed within 0.13 meV per atom in nine of ten, but about one magnetic run in fifty ended in another state."}, "notes": ["The moments are spins alone, and a site's is that within a sphere whose radius is about 0.4 of its atom's shortest bond.", "A label such as Nb1 counts that element's sites, in the structure's order.", "In our tests on five chlorides and bromides, the gap in r²SCAN with a U was up to 1.5 eV too narrow."], "caution": "Some of these results are doubtful; see the notes after them.", "values": {"magnetic_order": "antiferromagnetic", "kind_of_order_is_decided_in_this_method": true, "net_moment_μB_per_formula_unit": 0.0, "site_moments_μB": {"Nb1": [0.15, -0.15], "Nb2": [0.19, -0.19], "V": [2.45, -2.45], "Cl4": [0.03, -0.03], "Cl6": [0.03, -0.03]}, "list_of_orders": [{"order": "the ground state's order (spins opposed in all of the V–V pairs at 6.85 Å, none at 7.20 Å and half at 8.13 Å)", "energy_meV_per_magnetic_atom": -2.2}, {"order": "spins opposed in all of the V–V pairs at 6.85 Å, half at 7.20 Å and half at 8.13 Å", "energy_meV_per_magnetic_atom": -2.1}, {"order": "spins opposed in all of the V–V pairs at 6.85 Å, all at 7.20 Å and half at 8.13 Å", "energy_meV_per_magnetic_atom": -2.0}, {"order": "spins opposed in none of the V–V pairs at 6.85 Å, half at 7.20 Å and none at 8.13 Å", "energy_meV_per_magnetic_atom": -0.8}, {"order": "parallel spins", "energy_meV_per_magnetic_atom": 0}]}, "structure": {"cell": {"a": 13.083, "b": 6.845, "c": 17.281}, "sites": [["Rb", "4c", 0.0087, 0.25, 0.2373], ["Nb", "4c", 0.3097, 0.25, 0.853], ["Nb", "8d", 0.2474, 0.5447, 0.4865], ["V", "4c", 0.3182, 0.25, 0.6629], ["Cl", "4c", 0.1381, 0.25, 0.91], ["Cl", "4c", 0.1723, 0.25, 0.5697], ["Cl", "4c", 0.3248, 0.25, 0.4157], ["Cl", "4c", 0.3439, 0.25, 0.0794], ["Cl", "4c", 0.4626, 0.25, 0.7546], ["Cl", "8d", 0.086, 0.5027, 0.4168], ["Cl", "8d", 0.1059, 0.0051, 0.0792], ["Cl", "8d", 0.2423, 0.0084, 0.7546]], "relaxed_in": "r²SCAN+U (U = 1 eV on V)", "starting_structure": "a measured one from the Crystallography Open Database"}, "ground_state": {"method": "r²SCAN+U", "program": "dft", "energy_above_hull_meV_per_atom": 0}, "notes_on_the_results": {"notes": ["By their coarse meshes of k-points, the list's energies can be several meV off.", "Spins are opposed in all of the V–V pairs at 6.85 Å and in none at 7.20 Å. The spins form (010) layers 3.4 Å apart, two up and two down. With its spins parallel, the net moment is 4.00 μB per formula unit, which counts the spin outside the spheres too.", "This is the lowest state found from 11 collinear starts. The list's distances and energies, per V, are from rougher runs with fewer k-points, on the structure relaxed from parallel spins. With the full k-points, and relaxed only where that promised a gain, this state lies 2.3 meV per V below parallel spins. Relaxing this order promised next to no gain, so its structure is the one to which the parallel start relaxed. The list leaves out further states, from −0.7 up."]}}